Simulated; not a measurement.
{"formula": "Ba3Al2Si4", "space_group": "C2/m", "property": "Bader charges", "method": {"name": "r²SCAN, with Bader's analysis of the density", "program": "our DFT code", "known_error": "In our tests on over 100 crystals, our DFT code's and VASP's mean charges of an element differed by 0.01 e in the median, and by about 0.3 e at most, in perchlorates, where our DFT code's match a calculation with all the electrons."}, "notes": ["Sites are numbered by element in the order of the structure's list, and are given only where an element's atoms differ by 0.05 e or more.", "A Bader charge is not an oxidation state: in a salt it's usually smaller, and in an alloy it also counts how the atoms share the space.", "Our own script averages the atoms' charges, and gives any maximum of the density on a bond between two like atoms of a non-metal or metalloid to those atoms.", "Electrons between the atoms, as in an electride, count as an atom's unless the density has a maximum there."], "structure": {"cell": {"a": 12.668, "b": 4.261, "c": 8.945, "beta": 89.94}, "sites": [["Ba", "2a", 0, 0, 0], ["Ba", "4i", 0.3345, 0, 0.3288], ["Al", "4i", 0.3893, 0, 0.7215], ["Si", "4i", 0.0574, 0, 0.3938], ["Si", "4i", 0.2813, 0, 0.9518]], "relaxed_in": "r²SCAN", "starting_structure": "a calculated one from the Alexandria database"}, "values": {"mean_charges_e": {"Ba": 1.14, "Al": 1.21, "Si": -1.46}, "charges_of_unlike_sites_e": {"Si1": -1.74, "Si2": -1.17}, "mean_basin_volumes_Å3": {"Ba": 28.8, "Al": 14.6, "Si": 31.5}}, "ground_state": {"method": "r²SCAN", "program": "our DFT code", "energy_above_hull_meV_per_atom": 13, "magnetic_order": "none"}, "run_times": {"this_property": ["Our DFT code, r²SCAN single point with Bader charges (9 atoms, 384 k-points): 11 s on 16 vCPUs (AMD EPYC)."]}}